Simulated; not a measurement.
{"formula": "Ra2CuCl6", "space_group": "P2_1/c", "property": "Bader charges", "method": {"name": "r²SCAN+U+rVV10 (U = 3 eV on Cu), with Bader's analysis of the density", "program": "our DFT code", "known_error": "In our tests on over 100 crystals, our DFT code's and VASP's mean charges of an element differed by 0.01 e in the median, and by about 0.3 e at most, in perchlorates, where our DFT code's match a calculation with all the electrons."}, "notes": ["Sites are numbered by element in the order of the structure's list, and are given only where an element's atoms differ by 0.05 e or more.", "A Bader charge is not an oxidation state: in a salt it's usually smaller, and in an alloy it also counts how the atoms share the space.", "Our own script averages the atoms' charges, and gives any maximum of the density on a bond between two like atoms of a non-metal or metalloid to those atoms.", "The values leave out spin–orbit coupling.", "The remaining notes are on the crystal's structure and ground state.", "Nearly all the compounds of Ra from which the hull is built are copies of like elements' compounds, so a missing competing phase is likelier than usual.", "In our tests on five chlorides and bromides, the gap in r²SCAN with a U was up to 1.5 eV too narrow.", "r²SCAN+U+rVV10 can choose the wrong magnetic order, or give one to a crystal that really has none."], "caution": "The crystal's structure or ground state is in some doubt; see the notes after the results.", "structure": {"cell": {"a": 6.495, "b": 8.265, "c": 11.519, "beta": 122.95}, "sites": [["Ra", "4e", 0.2878, 0.107, 0.7361], ["Cu", "2a", 0, 0, 0], ["Cl", "4e", 0.1646, 0.0093, 0.2341], ["Cl", "4e", 0.2262, 0.692, 0.0448], ["Cl", "4e", 0.3352, 0.1478, 0.033]], "relaxed_in": "r²SCAN+U+rVV10 (U = 3 eV on Cu)", "starting_structure": "a guess, made by putting other elements into another crystal's structure, with its cell estimated from like compounds, by learned potentials and a fit to DFT's volumes"}, "values": {"mean_charges_e": {"Ra": 1.66, "Cu": 1.01, "Cl": -0.72}, "charges_of_unlike_sites_e": {"Cl1": -0.68, "Cl2": -0.8, "Cl3": -0.69}, "mean_basin_volumes_Å3": {"Ra": 29.7, "Cu": 11.0, "Cl": 31.2}}, "ground_state": {"method": "r²SCAN+U+rVV10", "program": "our DFT code", "energy_above_hull_meV_per_atom": 12, "magnetic_order": "ferromagnetic", "kind_of_order_is_decided_in_this_method": false}, "notes_on_the_results": {"notes": ["The remaining notes are on the crystal's structure and ground state.", "Started from a learned potential's guess instead, DFT relaxes the crystal into another form, with space group I4/mmm and 25.40 Å³ per atom, which is 11 meV per atom lower, and which the energy above the hull doesn't count.", "The magnetic order is undecided, since the lowest states are too close to rank with confidence."]}, "run_times": {"this_property": ["Our DFT code, r²SCAN+U+rVV10 single point with Bader charges (18 atoms, 72 k-points, spin-polarised): 82 s on 16 vCPUs (Intel Xeon)."]}}